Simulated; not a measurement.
{"material": "amorphous SiO₂/largely crystalline HfO₂ with an oxide layer of 50% Dy and 50% Li", "family": "dipole layers between amorphous silica and largely crystalline hafnia", "design": {"dopant": "Li", "codopant": "Dy", "share": 50}, "added_cations_1e14_per_cm2": {"Dy": 3.63, "Li": 3.63}, "method": "Learned potentials made this structure. NEP89 quenched the two films, and PET-MAD relaxed them, and then, with every mass set to 25 u, melted the middle of the stack at 5000 K, held it at 3200 K for 4.5 ps, cooled it to 1400 K in 9 ps and then to 100 K, and relaxed it. r²SCAN in our DFT code at 500 eV (PAW, Γ point, dipole correction) then relaxed it for up to 12 steps, towards 0.12 eV/Å. Atoms tagged 0 stayed where the potentials put them, and those tagged 2 moved as one body. The undoped stacks' and crystalline oxides' values were calculated beforehand in our DFT code, with the same PAW files. A threshold shift is the vacuum step of a blank, which is the same stack with a layer of HfO₂, less this stack's. The learned potential is poor for open 4f shells, so it melted Y in place of Dy, and only the DFT relaxation tells the two apart. There Dy is trivalent, with its 4f electrons held in the core, so their levels are left out of the gap.", "check_against_measurements": "This method missed its check: for six elements, differences between mean shifts were 0.32 V off, where 0.25 was allowed and predicting no change gives 0.44. That supports a large change's direction, and not its size. The other quantities are unchecked. Measured with Dy alone, in other stacks: about −0.25 V from a 1 nm cap, of which an unknown share reached the interface (Van Elshocht et al., Journal of Vacuum Science and Technology B 27, 209, 2009). No measured shift was compared for Li.", "limits": "There is no silicon channel, gate metal or fixed charge, and the layer was put at the interface by hand. The potentials have no explicit long-range electrostatics. PET-MAD's energies favour large dipoles more than r²SCAN's do, so it probably exaggerates differences between layers. The slab's free faces can set its gap. The melt's height is fixed by an assumed volume for each oxide, which the added thickness mostly repeats.", "note": "This is one small glass. Its step scatters from glass to glass by 0.6 to 1.2 V, depending on the layer, so only the mean of many is a prediction. A state's shares are as our DFT code divides it among the atoms, and another division would give other shares.", "caution": "Some of these results are doubtful; see the notes after them.", "zero_of_the_shifts": "The blank only adds HfO₂ to HfO₂, which should shift nothing, yet its vacuum step lies 0.26 ± 0.05 V from that of the stack with no layer, for an unknown cause. So the zero of these shifts is unsure by about that much, and those from the blank were mostly more negative than the measured ones.", "threshold_shift_of_all_cells_V": {"mean": -0.614, "standard_error": 0.071, "cells": 128, "mean_from_the_stack_with_no_layer": -0.349}, "r2SCAN": {"vacuum_step_hafnia_less_silica_eV": -1.27, "slab_gap_eV": 4.08, "highest_filled_state_shares": {"Si": 0.03, "O": 0.94, "Hf": 0.0, "Dy": 0.01, "Li": 0.02}, "lowest_empty_state_shares": {"Si": 0.01, "O": 0.42, "Hf": 0.46, "Dy": 0.11, "Li": 0.0}, "threshold_shift_V": -0.356, "largest_force_left_eV_per_angstrom": 0.12, "dopants": {"Dy": {"effective_coordination_number": 4.84, "oxygen_bond_angstrom": 2.256, "share_of_its_oxygens_on_Si": 0.67, "share_of_its_oxygens_on_Hf": 0.44}, "Li": {"effective_coordination_number": 2.66, "oxygen_bond_angstrom": 1.887, "share_of_its_oxygens_on_Si": 0.9, "share_of_its_oxygens_on_Hf": 0.2}}, "Si_O_Si_bridges": 40, "oxygens_on_one_Si": 16, "O_O_bonds": 0}, "structure_from_the_learned_potentials": {"cell_angstrom": [10.5, 10.5, 28.0], "elements": "Si Si O O Si O O Si O Si Si Si O O O O Si Si O O O O Si O O O O O Si O Si O O O O O Si O Si O Si O O O O O O O O O Si O Si Si Si Si O Si O O O O O Si Si O O O O O O Si O O O O O O Hf O O O O O Hf O O Hf O Hf O O Hf O O O Hf Hf O Hf Hf O O Hf O O O O Hf Hf O Hf Hf Hf O O O O Hf O O O O O O O Hf O Hf Hf O O Hf O O O O Hf Hf Hf O Hf O O Dy O O O Li O O Dy O Li O Dy Dy O Li Li", "tags": "1001111011100101110100101010010110101001110001111110100011100001001110101122122121122222211111211212222112122221212111122211111121222121212111221111111111111111", "positions_angstrom": [[5.47, 10.04, 12.309], [10.06, 7.42, 6.295], [2.42, 7.739, 7.433], [3.372, 8.094, 9.778], [8.46, 2.343, 11.42], [0.653, 3.65, 9.417], [8.964, 5.976, 9.624], [6.4, 3.985, 6.841], [5.654, 10.106, 10.676], [3.854, 6.294, 15.194], [8.601, 2.804, 14.465], [7.18, 6.887, 5.988], [9.618, 8.591, 7.346], [3.822, 10.043, 12.515], [2.889, 2.609, 8.357], [0.593, 10.043, 10.357], [2.839, 0.844, 12.211], [7.832, 4.885, 9.507], [6.654, 5.325, 5.898], [0.025, 5.068, 11.979], [2.307, 5.9, 5.637], [6.117, 7.909, 5.258], [5.121, 4.994, 10.981], [0.992, 3.598, 6.831], [4.329, 4.09, 9.905], [8.722, 7.001, 5.429], [8.353, 3.679, 10.532], [6.251, 1.048, 8.405], [8.091, 9.01, 7.711], [5.462, 4.133, 12.267], [3.432, 8.661, 8.283], [2.648, 0.998, 10.572], [1.365, 0.434, 12.775], [0.709, 1.144, 8.279], [7.665, 6.404, 13.278], [4.889, 4.062, 7.411], [1.014, 4.632, 10.728], [2.571, 5.163, 8.112], [4.986, 8.916, 5.883], [2.189, 3.896, 11.53], [1.716, 0.302, 9.388], [9.913, 1.622, 11.605], [0.806, 8.001, 5.391], [0.138, 6.085, 7.056], [6.625, 2.439, 6.26], [7.16, 7.969, 15.198], [7.562, 1.251, 10.677], [1.553, 6.14, 10.187], [7.952, 2.777, 12.921], [6.486, 5.48, 10.235], [2.793, 7.042, 10.896], [2.778, 10.134, 8.276], [0.038, 0.099, 11.852], [1.266, 2.675, 8.166], [3.678, 4.028, 8.477], [6.469, 0.862, 6.78], [4.134, 6.231, 11.306], [6.481, 7.387, 13.788], [6.134, 8.65, 12.821], [7.447, 4.266, 8.04], [7.717, 10.283, 6.724], [4.834, 8.659, 7.489], [3.55, 8.438, 5.196], [6.796, 0.234, 9.722], [1.484, 5.181, 6.886], [7.299, 7.582, 7.474], [3.31, 2.091, 13.15], [7.803, 9.548, 9.204], [10.472, 9.816, 16.758], [5.354, 0.035, 5.855], [2.094, 7.688, 12.158], [2.321, 7.546, 5.818], [2.435, 9.539, 17.162], [8.758, 1.283, 14.941], [3.684, 4.244, 22.753], [6.129, 7.739, 22.8], [7.849, 9.56, 17.11], [6.449, 5.987, 20.988], [7.566, 0.739, 21.268], [2.118, 6.018, 17.328], [3.728, 5.984, 20.792], [3.192, 4.863, 14.743], [2.637, 7.786, 19.158], [8.983, 9.486, 20.791], [7.566, 4.238, 21.274], [8.937, 7.739, 22.749], [3.683, 0.74, 22.743], [2.317, 7.736, 21.27], [6.124, 0.734, 22.793], [1.178, 4.177, 17.612], [5.065, 0.78, 18.967], [10.325, 7.676, 18.335], [9.247, 9.425, 18.604], [7.562, 5.949, 17.07], [8.93, 0.741, 22.745], [5.35, 2.346, 16.905], [1.204, 7.852, 16.667], [10.231, 5.986, 22.377], [10.368, 0.644, 18.993], [2.318, 4.238, 21.274], [4.982, 9.485, 22.372], [6.448, 2.489, 20.986], [1.203, 9.487, 20.99], [6.658, 3.999, 17.283], [2.524, 2.499, 17.18], [6.128, 4.234, 22.804], [9.908, 3.795, 14.479], [8.976, 2.492, 20.792], [4.98, 5.985, 22.38], [2.314, 0.739, 21.273], [3.727, 2.495, 20.794], [9.124, 5.942, 18.608], [7.569, 7.736, 21.274], [3.962, 2.536, 18.602], [1.198, 5.986, 20.983], [10.122, 5.365, 16.906], [5.062, 4.33, 18.52], [7.832, 7.744, 19.005], [9.237, 2.431, 18.747], [8.935, 4.244, 22.75], [3.73, 9.484, 20.788], [1.197, 2.487, 20.983], [2.575, 0.745, 19.126], [5.112, 7.663, 18.762], [2.604, 4.224, 19.139], [7.827, 0.651, 19.169], [1.279, 0.776, 17.551], [4.746, 6.285, 16.626], [10.23, 9.486, 22.379], [3.751, 6.085, 18.598], [0.879, 7.735, 22.8], [0.873, 0.739, 22.802], [4.979, 2.487, 22.379], [7.353, 3.738, 15.189], [0.878, 4.235, 22.8], [7.808, 4.235, 19.038], [3.686, 7.738, 22.742], [3.87, 9.428, 18.649], [10.228, 2.488, 22.377], [6.502, 7.849, 17.284], [5.314, 9.553, 17.096], [6.493, 0.705, 17.597], [6.453, 9.486, 20.98], [8.976, 5.989, 20.792], [1.671, 3.784, 13.501], [5.044, 6.702, 14.126], [0.066, 2.452, 17.2], [9.64, 9.618, 12.739], [2.9, 8.509, 13.537], [10.361, 4.229, 19.118], [6.003, 0.794, 13.134], [9.042, 9.607, 14.919], [2.73, 7.494, 15.235], [8.616, 5.5, 11.771], [7.802, 2.349, 17.36], [8.885, 5.836, 15.12], [5.458, 2.752, 13.744], [10.266, 7.624, 15.238], [10.467, 6.707, 9.062], [0.395, 7.091, 12.265]]}, "structure_after_r2SCAN": {"cell_angstrom": [10.5, 10.5, 28.0], "elements": "Si Si O O Si O O Si O Si Si Si O O O O Si Si O O O O Si O O O O O Si O Si O O O O O Si O Si O Si O O O O O O O O O Si O Si Si Si Si O Si O O O O O Si Si O O O O O O Si O O O O O O Hf O O O O O Hf O O Hf O Hf O O Hf O O O Hf Hf O Hf Hf O O Hf O O O O Hf Hf O Hf Hf Hf O O O O Hf O O O O O O O Hf O Hf Hf O O Hf O O O O Hf Hf Hf O Hf O O Dy O O O Li O O Dy O Li O Dy Dy O Li Li", "tags": "1001111011100101110100101010010110101001110001111110100011100001001110101122122121122222211111211212222112122221212111122211111121222121212111221111111111111111", "positions_angstrom": [[5.452, 9.992, 12.197], [10.06, 7.42, 6.295], [2.42, 7.739, 7.433], [3.387, 8.043, 9.753], [8.559, 2.171, 11.223], [0.645, 3.643, 9.404], [8.996, 5.898, 9.605], [6.4, 3.985, 6.841], [5.528, 10.105, 10.565], [4.207, 5.976, 14.851], [8.682, 2.531, 14.219], [7.18, 6.887, 5.988], [9.618, 8.591, 7.346], [3.815, 9.905, 12.444], [2.889, 2.609, 8.357], [0.641, 9.816, 10.169], [2.763, 0.636, 12.167], [7.888, 4.765, 9.52], [6.654, 5.325, 5.898], [0.007, 4.998, 12.016], [2.307, 5.9, 5.637], [6.117, 7.909, 5.258], [5.148, 4.862, 11.004], [0.992, 3.598, 6.831], [4.374, 4.006, 9.884], [8.722, 7.001, 5.429], [8.496, 3.429, 10.256], [6.251, 1.048, 8.405], [8.091, 9.01, 7.711], [5.405, 3.971, 12.29], [3.432, 8.661, 8.283], [2.561, 0.936, 10.564], [1.299, 0.141, 12.682], [0.709, 1.144, 8.279], [7.919, 6.434, 12.941], [4.889, 4.062, 7.411], [0.979, 4.621, 10.724], [2.571, 5.163, 8.112], [4.986, 8.916, 5.883], [2.201, 3.861, 11.441], [1.697, 0.261, 9.326], [9.978, 1.365, 11.354], [0.806, 8.001, 5.391], [0.138, 6.085, 7.056], [6.625, 2.439, 6.26], [7.332, 7.96, 14.825], [7.536, 1.082, 10.692], [1.531, 6.105, 10.173], [8.105, 2.6, 12.701], [6.574, 5.305, 10.341], [2.805, 6.967, 10.848], [2.778, 10.134, 8.276], [0.056, -0.149, 11.628], [1.266, 2.675, 8.166], [3.678, 4.028, 8.477], [6.469, 0.862, 6.78], [4.15, 6.132, 11.235], [6.681, 7.321, 13.455], [6.158, 8.573, 12.561], [7.447, 4.266, 8.04], [7.717, 10.283, 6.724], [4.834, 8.659, 7.489], [3.55, 8.438, 5.196], [6.743, 0.173, 9.681], [1.484, 5.181, 6.886], [7.299, 7.582, 7.474], [3.18, 1.879, 13.13], [7.764, 9.489, 9.204], [10.778, 9.618, 16.278], [5.354, 0.035, 5.855], [2.183, 7.643, 12.128], [2.321, 7.546, 5.818], [2.754, 9.32, 16.656], [8.611, 1.008, 14.753], [4.062, 4.057, 22.24], [6.507, 7.551, 22.287], [8.19, 9.357, 16.704], [6.827, 5.799, 20.475], [7.944, 0.551, 20.755], [2.454, 5.819, 16.922], [4.106, 5.796, 20.279], [3.531, 4.529, 14.488], [2.998, 7.609, 18.665], [9.36, 9.299, 20.278], [7.944, 4.05, 20.761], [9.314, 7.552, 22.236], [4.061, 0.552, 22.23], [2.695, 7.548, 20.757], [6.502, 0.547, 22.28], [1.531, 3.975, 17.108], [5.46, 0.645, 18.403], [10.691, 7.496, 17.857], [9.621, 9.258, 18.148], [7.973, 5.829, 16.548], [9.308, 0.553, 22.232], [5.644, 2.245, 16.321], [1.506, 7.626, 16.186], [10.608, 5.799, 21.864], [10.752, 0.464, 18.508], [2.695, 4.051, 20.761], [5.36, 9.297, 21.859], [6.826, 2.301, 20.473], [1.58, 9.3, 20.477], [6.944, 3.97, 16.87], [2.861, 2.29, 16.631], [6.506, 4.046, 22.291], [10.113, 3.335, 14.236], [9.354, 2.304, 20.279], [5.358, 5.798, 21.867], [2.692, 0.551, 20.759], [4.105, 2.307, 20.28], [9.506, 5.766, 18.079], [7.947, 7.549, 20.76], [4.306, 2.335, 18.075], [1.576, 5.799, 20.47], [10.533, 5.217, 16.335], [5.398, 4.101, 18.164], [8.211, 7.55, 18.547], [9.582, 2.249, 18.244], [9.312, 4.057, 22.237], [4.108, 9.297, 20.274], [1.575, 2.3, 20.47], [2.952, 0.553, 18.594], [5.446, 7.463, 18.256], [2.935, 3.99, 18.63], [8.205, 0.475, 18.63], [1.625, 0.572, 17.036], [5.154, 5.87, 16.23], [10.607, 9.299, 21.866], [4.09, 5.875, 18.145], [1.257, 7.547, 22.287], [1.251, 0.551, 22.288], [5.357, 2.3, 21.866], [7.605, 3.667, 14.859], [1.255, 4.047, 22.287], [8.16, 4.158, 18.569], [4.064, 7.55, 22.229], [4.219, 9.249, 18.122], [10.606, 2.3, 21.864], [6.882, 7.682, 16.868], [5.662, 9.378, 16.622], [6.87, 0.572, 17.013], [6.831, 9.298, 20.467], [9.354, 5.801, 20.278], [1.77, 3.606, 13.393], [5.338, 6.474, 13.78], [0.394, 2.242, 16.704], [9.678, 9.275, 12.422], [3.375, 8.222, 13.321], [10.703, 4.054, 18.583], [5.934, 0.704, 13.108], [9.21, 9.371, 14.615], [3.101, 7.182, 14.902], [8.917, 6.084, 11.438], [8.062, 2.293, 16.98], [9.258, 5.473, 14.486], [5.27, 2.61, 13.818], [10.588, 7.438, 14.7], [10.485, 6.716, 9.047], [0.51, 7.655, 12.75]]}, "notes_on_the_results": {"known_limit": "Where our DFT code holds a lanthanide's 4f shell in the core, it uses pslibrary's PAW files with an added f projector. That projector was set by agreement with VASP, so a repeat in VASP isn't wholly independent. "}, "run_times": ["melt and quench of 2 cells with the learned potential PET-MAD, 64 runs (160 atoms): 2,082 to 7,195 s each on 4 vCPUs (AMD EPYC, Intel Xeon).", "r²SCAN relaxation in our DFT code, 128 runs (160 atoms): 103 to 866 s each on 16 vCPUs (AMD EPYC, Intel Xeon).", "HSE06 single point in our DFT code, 4 runs (160 atoms): 633 to 886 s each on 16 vCPUs (AMD EPYC, Intel Xeon)."]}